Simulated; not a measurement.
{"formula": "Cu3Al", "space_group": "Pm-3m", "property": "optical response and colour of a metal", "method": {"name": "r²SCAN", "program": "dft", "known_error": "In our tests on 21 metals, its reflectance near 633 nm missed the measured one by 4 percentage points in the median, but by 19 to 28 in copper, TiN and AuAl₂, and in an earlier test by 38 in VN."}, "notes": ["The spectrum is that of independent particles, without local fields or spin–orbit coupling. The free electrons' damping isn't calculated, but taken as 0.1 eV. The transitions between bands are smeared by 0.1 eV, and their lifetimes, which would smooth peaks and dips, are left out.", "A reflectance is a flat surface's at normal incidence, and the colour is that of its mirror reflection in daylight. They and ε are means over polarisations. The film is free-standing and has that mean ε, and the sunlight is AM1.5G. The sphere is far smaller than the wavelength, and a value for a range is a mean over photon energy. The dip is the lowest clear local minimum from 390 to 750 nm, and its place is only rough.", "r²SCAN puts the filled d bands of Cu too high, so any transitions from them begin too low, in a true metal by some tenths of an eV.", "The lowest plasmon is taken as the first energy at which ε₁ rises through zero with an ε₂ under 2, or under 5 if that zero is sharp. The strongest peak of energy loss can lie far higher."], "structure": {"cell": {"a": 3.642}, "sites": [["Cu", "3c", 0, 0.5, 0.5], ["Al", "1a", 0, 0, 0]], "relaxed_in": "r²SCAN", "starting_structure": "an ordered model of a disordered alloy, made by putting other elements into a structure from the Materials Project or the Crystallography Open Database and relaxing it with the learned potential PET-OMat"}, "values": {"unscreened_plasma_energy_of_free_electrons_eV": 9.04, "lowest_plasmon_eV": 2.2, "interband_onset_eV": null, "width_of_clear_window_above_plasmon_eV": 0.0, "reflectance_percent": {"450 nm": 50, "550 nm": 32, "633 nm": 89, "650 nm": 91}, "permittivity_at_633_nm": {"ε1": -9.1, "ε2": 1.8}, "dip_in_reflectance": {"wavelength_nm": 560, "reflectance_percent": 30}, "interband_ε2": {"0.5 eV": 19, "0.75 eV": 3.7, "1 eV": 1.6, "1.25 eV": 1.0, "1.5 eV": 0.77, "2 eV": 0.79, "3 eV": 12, "5 eV": 6.8}, "plasmonic_quality_−ε1/ε2_at_633_nm": 5.1, "colour_CIELAB": {"L*": 75, "a*": 32, "b*": -2, "C*": 32}, "sunlight_absorbed_by_an_opaque_piece_percent": 21, "daylight_through_a_10_nm_film_percent": 54, "absorption_of_a_small_sphere_in_water_um2_per_um3": {"400 to 700 nm": 25, "700 to 1350 nm": 0.74}, "mean_interband_ε2_from_800_to_2500_nm": 3.3}, "ground_state": {"method": "r²SCAN", "program": "dft", "energy_above_hull_meV_per_atom": 11, "magnetic_order": "none"}, "notes_on_the_results": {"notes": ["The DFT code found the electrons' ground state again for the spectrum, with its own PAW datasets, at the structure that an earlier build had relaxed. The spectrum's ε₁ includes, at each photon energy, the part from the empty bands above those that are summed, and from the atoms' cores where their datasets allow that.", "With the transitions between bands, the lowest plasmon lies at 2.20 eV, where the mean ε₁ rises through zero and ε₂, with the free electrons' part, is 4.8. With such a loss a zero counts only if its width is under a fifth of its energy, and this one's width is 0.34 eV.", "Up to 8 eV, the mean ε₂ of the transitions between bands has local peaks of 13 at 2.7 eV and 6.8 at 5.0 eV. It is already over 1 at 0.3 eV, the lowest energy that is looked at, so no onset is given. But it falls under 1 higher up. Counting only energies below 5 eV, it stays there longest from 1.29 eV, and that stretch ends at 2.04 eV. It is over 1 at the plasmon, so no clear window, in which it would stay under 1, opens there.", "Between 0.5 and 5 eV, a small sphere of it in water absorbs with its most prominent peak at 2.09 eV, where its cross-section for each volume is 89 μm² per μm³ and ε is −4.0 + 2.4i. The sphere's plasmon needs ε₁ near −3.5 and a small ε₂.", "The remaining notes are on the crystal's structure and ground state.", "The crystal lies 11 meV per atom above another structure of this formula, one from the Materials Project in space group Pmmn."]}, "run_times": {"this_property": ["r²SCAN single point with independent-particle optics (4 atoms, 1,372 k-points, 18 empty bands, k·p interpolation between the k-points): 34 s on 16 vCPUs (Intel Xeon)."]}}